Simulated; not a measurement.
{"series": "Capture at the (0/-1) level of Rh on a group-IV site, in several hosts", "what_changes": "the host", "about": "These values are gathered from the members' own records, and the series may have further members that aren't given here. A pair of members is compared in the methods that have both. The methods disagree on it if two put it in opposite orders, each by more than any stated margin, and it's otherwise too close to tell if one is within that margin. Signs are counted likewise. A percentage is null where the mean size is within the margin. Agreement between methods doesn't show that they're right.", "quantities": [{"quantity": "the level above the valence band, in eV", "methods_and_checks": ["DFT, in supercells of 120 to 224 sites, with the screened hybrid HSE06, r²SCAN with 1/ε∞ of exact exchange (DD-r²SCAN), the middle-range hybrid HISS and plain r²SCAN. Each has its own band edges and its own curves, along the line between the two charges' minima. A small v is a vacancy. HSE06's levels passed their lab check, missing 55 measured ones, mostly in Si, Ge and GaN, by 0.13 eV on average (10% of the gap), while HISS's and r²SCAN's failed it. HSE06's differences within a host missed by 0.14 eV, nearly their own mean size, its only three in oxides were about 0.4 eV too shallow, and no gate oxide or silicon nitride was checked."], "members": [{"member": "Rh_Ge in germanium", "note": "Its own record has further notes.", "DD-r²SCAN": 0.46, "HISS": 0.57, "r²SCAN": 0.42}, {"member": "Rh_Si in SiGe, ordered as zinc blende (the real alloy is random)", "note": "Its own record has further notes. The search for starts, in HSE06 or r²SCAN, met a state well under its own lowest Rh_Si(0), at this charge or another, in which the host had rearranged further or another defect had formed. That state wasn't taken as a start. The search for starts, in HSE06 or r²SCAN, met a state well under its own lowest Rh_Si(-1), at this charge or another, in which the host had rearranged further or another defect had formed. That state wasn't taken as a start.", "HSE06": 0.76, "DD-r²SCAN": 0.81, "HISS": 0.93, "r²SCAN": 0.66}, {"member": "Rh_Si in silicon", "note": "Its own record has further notes.", "HSE06": 0.88, "DD-r²SCAN": 0.91, "HISS": 1.08, "r²SCAN": 0.74}, {"member": "Rh_Si in 3C-SiC", "note": "Its own record has further notes. It's outside the gap in r²SCAN.", "HSE06": 2.17, "DD-r²SCAN": 2.32, "HISS": 2.42, "r²SCAN": 1.82}, {"member": "Rh_Si in 4H-SiC", "note": "It lies on the hexagonal site of Si.", "HSE06": 2.14, "DD-r²SCAN": 2.28, "HISS": 2.36, "r²SCAN": 1.83}, {"member": "Rh_C in diamond", "note": "Its own record has further notes.", "HSE06": 4.2, "DD-r²SCAN": 4.41, "HISS": 4.59, "r²SCAN": 3.77}]}, {"quantity": "the mean of the two charges' relaxation energies, in eV", "methods_and_checks": ["DFT, in supercells of 120 to 224 sites, with the screened hybrid HSE06, r²SCAN with 1/ε∞ of exact exchange (DD-r²SCAN), the middle-range hybrid HISS and plain r²SCAN. Each has its own band edges and its own curves, along the line between the two charges' minima. A small v is a vacancy. These missed their lab check: 20 in HSE06, mostly in GaN, were too large by 0.17 eV on average (53% of their mean), as an offset and not a factor, though changes within a host were good to 28%."], "members": [{"member": "Rh_Ge in germanium", "note": "Its own record has further notes."}, {"member": "Rh_Si in SiGe, ordered as zinc blende (the real alloy is random)", "note": "Its own record has further notes.", "r²SCAN": 0.15}, {"member": "Rh_Si in silicon", "note": "Its own record has further notes.", "HSE06": 0.19, "r²SCAN": 0.15}, {"member": "Rh_Si in 3C-SiC", "note": "Its own record has further notes.", "HSE06": 0.29, "DD-r²SCAN": 0.29, "HISS": 0.34, "r²SCAN": 0.23}, {"member": "Rh_Si in 4H-SiC", "note": "It lies on the hexagonal site of Si.", "HSE06": 0.32, "DD-r²SCAN": 0.32, "r²SCAN": 0.28}, {"member": "Rh_C in diamond", "note": "Its own record has further notes.", "HSE06": 0.3, "DD-r²SCAN": 0.31, "HISS": 0.34, "r²SCAN": 0.26}]}, {"quantity": "the classical barrier to capturing an electron, in eV, where the level is in the gap and the curves give one under 2.5", "methods_and_checks": ["DFT, in supercells of 120 to 224 sites, with the screened hybrid HSE06, r²SCAN with 1/ε∞ of exact exchange (DD-r²SCAN), the middle-range hybrid HISS and plain r²SCAN. Each has its own band edges and its own curves, along the line between the two charges' minima. A small v is a vacancy. These missed their lab check: half of 16 in HSE06 were 0.12 to 2.3 eV where the measured activation energy is under 0.09, so a high one doesn't show that the real capture is slow."], "members": [{"member": "Rh_Ge in germanium", "note": "Its own record has further notes. HSE06's is not found, as too few points count. DD-r²SCAN's rests on an extended curve.", "DD-r²SCAN": 0.0}, {"member": "Rh_Si in SiGe, ordered as zinc blende (the real alloy is random)", "note": "Its own record has further notes. HSE06's, DD-r²SCAN's, HISS's and r²SCAN's rest on an extended curve.", "HSE06": 0.03, "DD-r²SCAN": 0.03, "HISS": 0.07, "r²SCAN": 0.0}, {"member": "Rh_Si in silicon", "note": "Its own record has further notes. HSE06's, DD-r²SCAN's and HISS's rest on an extended curve.", "HSE06": 0.01, "DD-r²SCAN": 0.01, "HISS": 0.03, "r²SCAN": 0.02}, {"member": "Rh_Si in 3C-SiC", "note": "Its own record has further notes.", "HSE06": 0.05, "DD-r²SCAN": 0.0, "HISS": 0.0}, {"member": "Rh_Si in 4H-SiC", "note": "It lies on the hexagonal site of Si. HSE06's, DD-r²SCAN's, HISS's and r²SCAN's rest on an extended curve."}, {"member": "Rh_C in diamond", "note": "Its own record has further notes. HSE06's is not found, as the level stops moving."}]}, {"quantity": "the classical barrier to capturing a hole, in eV, where the level is in the gap and the curves give one under 2.5", "methods_and_checks": ["DFT, in supercells of 120 to 224 sites, with the screened hybrid HSE06, r²SCAN with 1/ε∞ of exact exchange (DD-r²SCAN), the middle-range hybrid HISS and plain r²SCAN. Each has its own band edges and its own curves, along the line between the two charges' minima. A small v is a vacancy. These missed their lab check: half of 16 in HSE06 were 0.12 to 2.3 eV where the measured activation energy is under 0.09, so a high one doesn't show that the real capture is slow."], "members": [{"member": "Rh_Ge in germanium", "note": "Its own record has further notes. HSE06's, DD-r²SCAN's and HISS's rest on an extended curve."}, {"member": "Rh_Si in SiGe, ordered as zinc blende (the real alloy is random)", "note": "Its own record has further notes. HSE06's is 0.5 to 0.7, by where the extension begins. DD-r²SCAN's, HISS's and r²SCAN's rest on an extended curve. In HSE06 the range of the hole's barrier includes an extension from a point at which two orbitals seem to mix, which tends to be too high."}, {"member": "Rh_Si in silicon", "note": "Its own record has further notes. HSE06's is 0.8 to over 2.5, by where the extension begins. r²SCAN's rests on an extended curve. In HSE06 the range of the hole's barrier includes an extension from a point at which two orbitals seem to mix, which tends to be too high."}, {"member": "Rh_Si in 3C-SiC", "note": "Its own record has further notes. HSE06's is over 2.5."}, {"member": "Rh_Si in 4H-SiC", "note": "It lies on the hexagonal site of Si. HSE06's is over 2.5. r²SCAN's rests on an extended curve."}, {"member": "Rh_C in diamond", "note": "Its own record has further notes. HSE06's is over 2.5."}]}]}